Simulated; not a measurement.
{"material": "amorphous Ga₂O₃ on Si", "family": "amorphous insulators on silicon, germanium and other cubic channels", "design": {"channel": "Si", "host": "Ga", "guest": null, "share": 0.4, "nitrogen": 0}, "what": "one periodic stack of amorphous Ga₂O₃ and Si(001), with two interfaces", "formula": "Ga54O97Si88", "method": "A stack is periodic, with two abrupt interfaces on Si(001), and has no native oxide, interlayer, hydrogen or fixed charge. The insulator has just enough extra anions to take the electrons of the faces' cut bonds. The insulator was melted and quenched between the faces by the learned potential PET-MAD, with every mass set to 25 u, under restraints that keep the channel whole, its back bonds free of anions, the anions apart and the film unpolarised. Then r²SCAN relaxed it for up to about eight steps at one k-point, with the channel's inner planes held, and lined up the two sides by the potentials at their atoms. The insulator's edges are medians over 6 cells of the glass alone, which PET-MAD quenched and r²SCAN relaxed. They are from PBE0 with 1/ε∞ of exact exchange, in one snapshot of PET-MAD's zero-point and 300 K vibrations. The channel's edges are HSE06's at r²SCAN's lattice, with the valence edge raised as spin–orbit coupling raises r²SCAN's. The code is our DFT code, but for the channel's lattice and spin–orbit shift and the glass's ε∞, which are VASP's.", "check_against_measurements": {"summary": "This method failed its check, against internal photoemission from one group on 12 channels and photoemission from seven groups on silicon. Between channels, a change in the insulator's conduction edge over the channel's valence edge was 0.68 eV off (root mean square), where 0.5 was allowed and predicting no change gives 0.70. A change of insulator was 0.69 eV off for electrons, against 0.64, and 0.87 for holes, against 0.92. Without silica, both were about twice as far off as predicting no change. Against internal photoemission, the conduction edges of insulators other than silica lay 0.5 eV too low on silicon, on average, and 0.5 eV too high on germanium. Barriers for holes were 0.7 eV too high on average, and Al₂O₃'s and HfO₂'s on silicon 0.9 to 2.3 eV too high. Nine of the alloy channels weren't compared, SiGe among them. The channel's gap, which the barrier for electrons subtracts, is unchecked, as are the density, the permittivity and the bonds.", "properties": {}}, "caveats": ["The potential feels no long-range field, and it sets where the ions near the interface end up, and so the interface's dipole. Melting eight pairs again in r²SCAN moved their mean barriers by up to 0.7 eV, and the standard errors leave that out.", "A stack has a gap if r²SCAN gives it over 0.3 eV at its one k-point. The others are averaged in, and the mean is unsound if they are the majority.", "By our own rule, a cell is partly crystallised if its cations' strongest Bragg peak is over half a perfect crystal's. Glassy ones have 0.15 to 0.4 of it, and some lie between.", "The hybrid's gaps of these glasses can miss those of real films by about 2 eV either way. Silica's is 9.9 eV against a measured 8.9 (Afanas'ev and Stesmans, 2000)."], "this_stack": {"electron_barrier_ev": null, "hole_barrier_ev": null, "r2scan_gap_at_one_k_point_ev": 0.017}, "mean_of_all_stacks": {"electron_barrier_ev": null, "hole_barrier_ev": null, "percent_with_a_gap": 0.0}, "partly_crystallised": false, "strongest_bragg_peak_of_the_cations": 0.23, "mean_atom_of_the_channel_faces": {"bonds_to_insulator_anions": 2.0, "bonds_to_insulator_cations": 0.0, "bonds_along_the_face": 0.0, "share_with_under_four_bonds": 0.0}, "largest_force_left_ev_angstrom": 0.079, "quench_ps": 14.4, "structure_from_learned_potential": {"lattice_angstrom": [[10.88, 0.0, 0.0], [0.0, 10.88, 0.0], [0.0, 0.0, 32.819]], "sites_fractional": [["Si", 0.9718, 0.9858, 0.4183], ["Si", 0.2646, 0.2716, 0.4123], ["Si", 0.9968, 0.4827, 0.4104], ["Si", 0.2775, 0.7895, 0.4162], ["Si", 0.4871, 0.9968, 0.4234], ["Si", 0.7852, 0.2799, 0.4141], ["Si", 0.482, 0.4692, 0.4189], ["Si", 0.777, 0.7657, 0.4158], ["Si", 0.1297, 0.3743, 0.3684], ["Si", 0.3809, 0.1262, 0.3754], ["Si", 0.1282, 0.888, 0.3758], ["Si", 0.3802, 0.629, 0.3787], ["Si", 0.6294, 0.377, 0.3749], ["Si", 0.8769, 0.1274, 0.373], ["Si", 0.6272, 0.8811, 0.3787], ["Si", 0.8833, 0.6292, 0.3726], ["Si", 0.0017, 0.2478, 0.3303], ["Si", 0.2529, 0.0066, 0.3324], ["Si", 0.0073, 0.7563, 0.3324], ["Si", 0.2562, 0.5082, 0.3323], ["Si", 0.5043, 0.2507, 0.3328], ["Si", 0.7479, 0.001, 0.333], ["Si", 0.5041, 0.7526, 0.3348], ["Si", 0.7516, 0.5043, 0.3324], ["Si", 0.125, 0.125, 0.2901], ["Si", 0.375, 0.375, 0.2901], ["Si", 0.125, 0.625, 0.2901], ["Si", 0.375, 0.875, 0.2901], ["Si", 0.625, 0.125, 0.2901], ["Si", 0.875, 0.375, 0.2901], ["Si", 0.625, 0.625, 0.2901], ["Si", 0.875, 0.875, 0.2901], ["Si", 0.0, 0.0, 0.2486], ["Si", 0.25, 0.25, 0.2486], ["Si", 0.0, 0.5, 0.2486], ["Si", 0.25, 0.75, 0.2486], ["Si", 0.5, 0.0, 0.2486], ["Si", 0.75, 0.25, 0.2486], ["Si", 0.5, 0.5, 0.2486], ["Si", 0.75, 0.75, 0.2486], ["Si", 0.125, 0.375, 0.2072], ["Si", 0.375, 0.125, 0.2072], ["Si", 0.125, 0.875, 0.2072], ["Si", 0.375, 0.625, 0.2072], ["Si", 0.625, 0.375, 0.2072], ["Si", 0.875, 0.125, 0.2072], ["Si", 0.625, 0.875, 0.2072], ["Si", 0.875, 0.625, 0.2072], ["Si", 0.0, 0.25, 0.1658], ["Si", 0.25, 0.0, 0.1658], ["Si", 0.0, 0.75, 0.1658], ["Si", 0.25, 0.5, 0.1658], ["Si", 0.5, 0.25, 0.1658], ["Si", 0.75, 0.0, 0.1658], ["Si", 0.5, 0.75, 0.1658], ["Si", 0.75, 0.5, 0.1658], ["Si", 0.125, 0.125, 0.1243], ["Si", 0.375, 0.375, 0.1243], ["Si", 0.125, 0.625, 0.1243], ["Si", 0.375, 0.875, 0.1243], ["Si", 0.625, 0.125, 0.1243], ["Si", 0.875, 0.375, 0.1243], ["Si", 0.625, 0.625, 0.1243], ["Si", 0.875, 0.875, 0.1243], ["Si", 0.009, 0.9953, 0.0831], ["Si", 0.2516, 0.2413, 0.0821], ["Si", 0.0012, 0.5009, 0.0815], ["Si", 0.2525, 0.7445, 0.0817], ["Si", 0.4991, 0.0035, 0.0809], ["Si", 0.7468, 0.2497, 0.0823], ["Si", 0.5051, 0.4961, 0.0819], ["Si", 0.751, 0.7494, 0.0818], ["Si", 0.1273, 0.3674, 0.0424], ["Si", 0.3669, 0.1166, 0.0357], ["Si", 0.1293, 0.8685, 0.0389], ["Si", 0.3821, 0.6203, 0.0404], ["Si", 0.6218, 0.3689, 0.0372], ["Si", 0.8835, 0.1256, 0.0457], ["Si", 0.6322, 0.8824, 0.0407], ["Si", 0.8719, 0.6224, 0.0384], ["Si", 0.9765, 0.2687, 0.0013], ["Si", 0.2718, 0.9547, 0.991], ["Si", 0.9793, 0.7698, 0.9985], ["Si", 0.2708, 0.4705, 0.002], ["Si", 0.4726, 0.2619, 0.9947], ["Si", 0.7857, 0.9902, 0.0019], ["Si", 0.4965, 0.7656, 0.0011], ["Si", 0.7668, 0.4776, 0.9954], ["O", 0.5691, 0.4986, 0.6182], ["O", 0.1273, 0.5019, 0.5334], ["Ga", 0.3085, 0.3137, 0.5797], ["Ga", 0.7485, 0.6166, 0.5023], ["Ga", 0.4261, 0.8434, 0.7047], ["O", 0.9927, 0.2367, 0.5121], ["O", 0.9682, 0.3788, 0.5882], ["Ga", 0.5237, 0.4353, 0.5165], ["O", 0.421, 0.764, 0.7565], ["Ga", 0.142, 0.6169, 0.4889], ["Ga", 0.0422, 0.8051, 0.8127], ["O", 0.6112, 0.8564, 0.7221], ["O", 0.7875, 0.7287, 0.5464], ["O", 0.5383, 0.4855, 0.4643], ["Ga", 0.6227, 0.4794, 0.7504], ["O", 0.0242, 0.7323, 0.9512], ["O", 0.2031, 0.035, 0.8647], ["O", 0.8561, 0.3792, 0.8292], ["O", 0.9624, 0.6647, 0.8019], ["Ga", 0.0313, 0.041, 0.8581], ["O", 0.8316, 0.8977, 0.6522], ["Ga", 0.1667, 0.2514, 0.7822], ["Ga", 0.2747, 0.5725, 0.5651], ["Ga", 0.883, 0.3407, 0.7745], ["O", 0.0061, 0.2027, 0.9585], ["O", 0.8143, 0.7376, 0.9006], ["Ga", 0.6587, 0.6655, 0.5802], ["O", 0.7587, 0.0786, 0.9626], ["Ga", 0.2329, 0.858, 0.6188], ["O", 0.7358, 0.1479, 0.8111], ["O", 0.7509, 0.0734, 0.5268], ["O", 0.2187, 0.9603, 0.9452], ["O", 0.2055, 0.6715, 0.8173], ["Ga", 0.9765, 0.5331, 0.701], ["O", 0.4204, 0.5462, 0.8398], ["O", 0.4717, 0.751, 0.661], ["O", 0.2578, 0.6855, 0.6134], ["Ga", 0.5973, 0.055, 0.8147], ["O", 0.3631, 0.978, 0.621], ["O", 0.9305, 0.9992, 0.9025], ["O", 0.8907, 0.5275, 0.5181], ["Ga", 0.0778, 0.5487, 0.7918], ["O", 0.6338, 0.5493, 0.5373], ["Ga", 0.7249, 0.4814, 0.6496], ["O", 0.9876, 0.2059, 0.8723], ["O", 0.263, 0.2823, 0.7346], ["O", 0.5742, 0.2836, 0.5395], ["Ga", 0.1147, 0.5988, 0.9254], ["O", 0.8742, 0.3738, 0.99], ["O", 0.8756, 0.874, 0.4287], ["Ga", 0.3128, 0.0384, 0.5511], ["O", 0.2097, 0.907, 0.5663], ["O", 0.9905, 0.2089, 0.7666], ["Ga", 0.2306, 0.8816, 0.8955], ["O", 0.3704, 0.5143, 0.6834], ["O", 0.3738, 0.8325, 0.8626], ["Ga", 0.639, 0.1911, 0.7346], ["Ga", 0.6237, 0.0997, 0.9262], ["Ga", 0.5098, 0.5914, 0.6633], ["O", 0.6017, 0.3941, 0.8383], ["O", 0.969, 0.9719, 0.808], ["O", 0.2403, 0.1921, 0.5492], ["O", 0.9688, 0.1543, 0.6383], ["O", 0.3728, 0.3719, 0.9841], ["Ga", 0.2485, 0.6211, 0.6656], ["Ga", 0.0644, 0.4918, 0.6153], ["O", 0.4813, 0.0779, 0.854], ["O", 0.3136, 0.2799, 0.828], ["Ga", 0.588, 0.7793, 0.7722], ["O", 0.638, 0.6168, 0.7862], ["O", 0.4656, 0.4232, 0.7641], ["Ga", 0.3268, 0.109, 0.8361], ["O", 0.7281, 0.5236, 0.9507], ["Ga", 0.0852, 0.8302, 0.7086], ["Ga", 0.594, 0.5692, 0.8404], ["Ga", 0.0095, 0.3687, 0.86], ["O", 0.045, 0.5026, 0.8881], ["Ga", 0.3251, 0.438, 0.7313], ["Ga", 0.5923, 0.1087, 0.5158], ["Ga", 0.9677, 0.0062, 0.6597], ["O", 0.7642, 0.0755, 0.723], ["O", 0.0765, 0.5264, 0.4487], ["O", 0.5896, 0.6853, 0.879], ["Ga", 0.3182, 0.6672, 0.8589], ["O", 0.5055, 0.2118, 0.6982], ["O", 0.0443, 0.7477, 0.5137], ["Ga", 0.4355, 0.385, 0.8205], ["O", 0.8796, 0.8793, 0.9852], ["Ga", 0.1325, 0.1409, 0.4932], ["Ga", 0.858, 0.14, 0.492], ["Ga", 0.9398, 0.8326, 0.9103], ["Ga", 0.3723, 0.1367, 0.7404], ["O", 0.2254, 0.4445, 0.6039], ["Ga", 0.9454, 0.6692, 0.5494], ["O", 0.232, 0.0017, 0.4991], ["O", 0.5288, 0.0627, 0.4652], ["O", 0.3741, 0.0083, 0.7017], ["O", 0.7513, 0.221, 0.4579], ["O", 0.7268, 0.6903, 0.4547], ["Ga", 0.5702, 0.3258, 0.5965], ["O", 0.1337, 0.826, 0.763], ["O", 0.0691, 0.8419, 0.8694], ["O", 0.3867, 0.8849, 0.4303], ["O", 0.9602, 0.7037, 0.694], ["O", 0.5206, 0.1273, 0.7701], ["O", 0.9926, 0.6505, 0.6036], ["O", 0.8848, 0.4363, 0.6641], ["O", 0.2104, 0.5525, 0.7497], ["Ga", 0.5406, 0.8567, 0.871], ["O", 0.8886, 0.3859, 0.4247], ["O", 0.9931, 0.9776, 0.7152], ["O", 0.3888, 0.4438, 0.5507], ["Ga", 0.7317, 0.2765, 0.8479], ["O", 0.1827, 0.524, 0.968], ["O", 0.7228, 0.3387, 0.7494], ["Ga", 0.2615, 0.7135, 0.7645], ["O", 0.24, 0.6987, 0.9067], ["O", 0.369, 0.3727, 0.4251], ["O", 0.103, 0.3877, 0.8113], ["O", 0.6372, 0.5322, 0.6972], ["O", 0.6078, 0.882, 0.8162], ["O", 0.2548, 0.0979, 0.7825], ["O", 0.7371, 0.2099, 0.8992], ["O", 0.9908, 0.0542, 0.4638], ["O", 0.2804, 0.681, 0.5226], ["Ga", 0.9215, 0.0536, 0.76], ["O", 0.5163, 0.1969, 0.9531], ["Ga", 0.5184, 0.9225, 0.5995], ["Ga", 0.1947, 0.8367, 0.5136], ["O", 0.5663, 0.7131, 0.9625], ["Ga", 0.885, 0.2882, 0.6277], ["O", 0.3896, 0.863, 0.9877], ["O", 0.7177, 0.3161, 0.6253], ["O", 0.2466, 0.7609, 0.6981], ["O", 0.594, 0.0079, 0.6444], ["O", 0.4307, 0.2411, 0.6147], ["Ga", 0.9939, 0.396, 0.5307], ["Ga", 0.8909, 0.7357, 0.6429], ["O", 0.4843, 0.0292, 0.553], ["O", 0.1961, 0.2289, 0.4526], ["O", 0.9629, 0.4711, 0.7508], ["O", 0.6143, 0.9431, 0.9097], ["Ga", 0.4497, 0.1044, 0.6563], ["O", 0.5378, 0.7744, 0.5792], ["O", 0.0897, 0.8863, 0.6496], ["Ga", 0.8893, 0.1529, 0.9223], ["Ga", 0.6891, 0.6734, 0.928], ["Ga", 0.7011, 0.9517, 0.6862], ["O", 0.2011, 0.7577, 0.4573], ["O", 0.1139, 0.5166, 0.669], ["O", 0.751, 0.6451, 0.6296]]}, "structure_after_r2scan": {"lattice_angstrom": [[10.88, 0.0, 0.0], [0.0, 10.88, 0.0], [0.0, 0.0, 32.819]], "sites_fractional": [["Si", 0.9683, 0.9857, 0.4176], ["Si", 0.2644, 0.2751, 0.4128], ["Si", 0.9934, 0.481, 0.4112], ["Si", 0.2752, 0.79, 0.4153], ["Si", 0.4831, 0.9959, 0.4223], ["Si", 0.7809, 0.2795, 0.4135], ["Si", 0.4811, 0.4715, 0.4182], ["Si", 0.7739, 0.7676, 0.4151], ["Si", 0.1286, 0.376, 0.3689], ["Si", 0.378, 0.1278, 0.3755], ["Si", 0.1261, 0.8891, 0.3755], ["Si", 0.3786, 0.6297, 0.3786], ["Si", 0.6268, 0.3778, 0.3746], ["Si", 0.8748, 0.1279, 0.3727], ["Si", 0.6249, 0.8822, 0.3781], ["Si", 0.8821, 0.6295, 0.3731], ["Si", 0.0019, 0.248, 0.3306], ["Si", 0.2521, 0.0067, 0.3324], ["Si", 0.0062, 0.7555, 0.3326], ["Si", 0.2558, 0.5078, 0.3323], ["Si", 0.503, 0.2503, 0.3327], ["Si", 0.7475, 0.0007, 0.3328], ["Si", 0.5033, 0.7526, 0.3346], ["Si", 0.7517, 0.504, 0.3325], ["Si", 0.125, 0.125, 0.2901], ["Si", 0.375, 0.375, 0.2901], ["Si", 0.125, 0.625, 0.2901], ["Si", 0.375, 0.875, 0.2901], ["Si", 0.625, 0.125, 0.2901], ["Si", 0.875, 0.375, 0.2901], ["Si", 0.625, 0.625, 0.2901], ["Si", 0.875, 0.875, 0.2901], ["Si", 0.0, 0.0, 0.2486], ["Si", 0.25, 0.25, 0.2486], ["Si", 0.0, 0.5, 0.2486], ["Si", 0.25, 0.75, 0.2486], ["Si", 0.5, 0.0, 0.2486], ["Si", 0.75, 0.25, 0.2486], ["Si", 0.5, 0.5, 0.2486], ["Si", 0.75, 0.75, 0.2486], ["Si", 0.125, 0.375, 0.2072], ["Si", 0.375, 0.125, 0.2072], ["Si", 0.125, 0.875, 0.2072], ["Si", 0.375, 0.625, 0.2072], ["Si", 0.625, 0.375, 0.2072], ["Si", 0.875, 0.125, 0.2072], ["Si", 0.625, 0.875, 0.2072], ["Si", 0.875, 0.625, 0.2072], ["Si", 0.0, 0.25, 0.1658], ["Si", 0.25, 0.0, 0.1658], ["Si", 0.0, 0.75, 0.1658], ["Si", 0.25, 0.5, 0.1658], ["Si", 0.5, 0.25, 0.1658], ["Si", 0.75, 0.0, 0.1658], ["Si", 0.5, 0.75, 0.1658], ["Si", 0.75, 0.5, 0.1658], ["Si", 0.125, 0.125, 0.1243], ["Si", 0.375, 0.375, 0.1243], ["Si", 0.125, 0.625, 0.1243], ["Si", 0.375, 0.875, 0.1243], ["Si", 0.625, 0.125, 0.1243], ["Si", 0.875, 0.375, 0.1243], ["Si", 0.625, 0.625, 0.1243], ["Si", 0.875, 0.875, 0.1243], ["Si", 0.0077, 0.9959, 0.0833], ["Si", 0.2505, 0.2416, 0.0822], ["Si", 0.0012, 0.4999, 0.0818], ["Si", 0.2522, 0.7443, 0.0819], ["Si", 0.4978, 0.0034, 0.081], ["Si", 0.7463, 0.2498, 0.0827], ["Si", 0.5036, 0.4967, 0.0818], ["Si", 0.7503, 0.75, 0.0821], ["Si", 0.1251, 0.3665, 0.0422], ["Si", 0.3637, 0.1152, 0.0357], ["Si", 0.1267, 0.8673, 0.0392], ["Si", 0.3792, 0.6198, 0.0399], ["Si", 0.6198, 0.3672, 0.0377], ["Si", 0.8814, 0.125, 0.0457], ["Si", 0.6291, 0.8804, 0.0408], ["Si", 0.8697, 0.6207, 0.0392], ["Si", 0.9738, 0.2673, 0.0015], ["Si", 0.2678, 0.9536, 0.992], ["Si", 0.9754, 0.7679, 0.9998], ["Si", 0.2685, 0.4693, 0.0021], ["Si", 0.4701, 0.2609, 0.9961], ["Si", 0.7823, 0.9882, 0.0029], ["Si", 0.4925, 0.7652, 0.0012], ["Si", 0.7645, 0.4759, 0.9972], ["O", 0.5541, 0.4898, 0.6182], ["O", 0.1089, 0.5113, 0.5362], ["Ga", 0.3014, 0.3115, 0.5784], ["Ga", 0.7346, 0.616, 0.5007], ["Ga", 0.4197, 0.8421, 0.7042], ["O", 0.9859, 0.2389, 0.5113], ["O", 0.9578, 0.3793, 0.5873], ["Ga", 0.5153, 0.4355, 0.5149], ["O", 0.4084, 0.7658, 0.7563], ["Ga", 0.1358, 0.6183, 0.4884], ["Ga", 0.0318, 0.8007, 0.813], ["O", 0.6008, 0.8532, 0.721], ["O", 0.7775, 0.7305, 0.5445], ["O", 0.541, 0.4903, 0.4637], ["Ga", 0.6108, 0.4763, 0.7498], ["O", 0.0176, 0.7283, 0.9519], ["O", 0.1927, 0.0314, 0.8651], ["O", 0.8457, 0.3738, 0.829], ["O", 0.9527, 0.6591, 0.8024], ["Ga", 0.021, 0.0368, 0.858], ["O", 0.824, 0.8936, 0.6512], ["Ga", 0.1537, 0.2472, 0.7817], ["Ga", 0.2682, 0.5712, 0.5641], ["Ga", 0.8725, 0.3384, 0.7742], ["O", 0.001, 0.2017, 0.9582], ["O", 0.8048, 0.7381, 0.9016], ["Ga", 0.6513, 0.6688, 0.5787], ["O", 0.754, 0.0745, 0.9627], ["Ga", 0.2273, 0.8572, 0.617], ["O", 0.7202, 0.1452, 0.8108], ["O", 0.7454, 0.0775, 0.5265], ["O", 0.2117, 0.9571, 0.946], ["O", 0.1963, 0.6697, 0.816], ["Ga", 0.9654, 0.5269, 0.6994], ["O", 0.4097, 0.5435, 0.8401], ["O", 0.4531, 0.7422, 0.6615], ["O", 0.2463, 0.6831, 0.6123], ["Ga", 0.5828, 0.0509, 0.8152], ["O", 0.3568, 0.9763, 0.6208], ["O", 0.9224, 0.9961, 0.9027], ["O", 0.8765, 0.5276, 0.5168], ["Ga", 0.0681, 0.5443, 0.7912], ["O", 0.6222, 0.5509, 0.5373], ["Ga", 0.711, 0.4754, 0.6486], ["O", 0.9799, 0.2022, 0.872], ["O", 0.252, 0.2767, 0.7344], ["O", 0.5654, 0.2834, 0.538], ["Ga", 0.1058, 0.5942, 0.9261], ["O", 0.8729, 0.3738, 0.9902], ["O", 0.8733, 0.8741, 0.4294], ["Ga", 0.3075, 0.0387, 0.5474], ["O", 0.2105, 0.9048, 0.5641], ["O", 0.9797, 0.2053, 0.7661], ["Ga", 0.2226, 0.8788, 0.8965], ["O", 0.3556, 0.508, 0.6825], ["O", 0.3665, 0.8287, 0.8635], ["Ga", 0.6286, 0.1868, 0.7351], ["Ga", 0.618, 0.0987, 0.9271], ["Ga", 0.496, 0.5837, 0.6626], ["O", 0.5906, 0.3906, 0.8384], ["O", 0.9586, 0.9687, 0.8074], ["O", 0.2325, 0.1906, 0.5477], ["O", 0.9583, 0.1535, 0.639], ["O", 0.3723, 0.3718, 0.9848], ["Ga", 0.2367, 0.618, 0.6647], ["Ga", 0.0587, 0.4954, 0.611], ["O", 0.4684, 0.0822, 0.8537], ["O", 0.3001, 0.2786, 0.8275], ["Ga", 0.5754, 0.7776, 0.7718], ["O", 0.6232, 0.6139, 0.7855], ["O", 0.4539, 0.4194, 0.764], ["Ga", 0.3135, 0.1086, 0.8367], ["O", 0.7238, 0.522, 0.9525], ["Ga", 0.0717, 0.8252, 0.7079], ["Ga", 0.583, 0.5652, 0.8401], ["Ga", 0.999, 0.3653, 0.8602], ["O", 0.0332, 0.4995, 0.8883], ["Ga", 0.3144, 0.4321, 0.7307], ["Ga", 0.5876, 0.1115, 0.5138], ["Ga", 0.9615, 0.0028, 0.658], ["O", 0.7543, 0.0709, 0.7236], ["O", 0.0686, 0.5176, 0.4518], ["O", 0.5844, 0.6798, 0.879], ["Ga", 0.3067, 0.6657, 0.8582], ["O", 0.4965, 0.2094, 0.6979], ["O", 0.0373, 0.7501, 0.5124], ["Ga", 0.4236, 0.3825, 0.8208], ["O", 0.8768, 0.878, 0.9856], ["Ga", 0.1255, 0.1431, 0.4916], ["Ga", 0.8529, 0.1415, 0.491], ["Ga", 0.9322, 0.8301, 0.9118], ["Ga", 0.3598, 0.1314, 0.7406], ["O", 0.2198, 0.4416, 0.6028], ["Ga", 0.9359, 0.6707, 0.547], ["O", 0.2241, 0.0021, 0.4968], ["O", 0.5226, 0.0635, 0.4643], ["O", 0.3644, 0.005, 0.7012], ["O", 0.7447, 0.2215, 0.4575], ["O", 0.718, 0.6957, 0.4541], ["Ga", 0.5615, 0.3219, 0.595], ["O", 0.1189, 0.821, 0.7625], ["O", 0.0589, 0.8396, 0.8691], ["O", 0.3834, 0.8843, 0.4311], ["O", 0.948, 0.6986, 0.6927], ["O", 0.509, 0.1177, 0.7689], ["O", 0.9798, 0.6516, 0.6016], ["O", 0.8687, 0.4288, 0.665], ["O", 0.1999, 0.5461, 0.7494], ["Ga", 0.5342, 0.8485, 0.8723], ["O", 0.8848, 0.3842, 0.4248], ["O", 0.9824, 0.9736, 0.714], ["O", 0.3767, 0.4411, 0.5474], ["Ga", 0.7206, 0.2723, 0.8479], ["O", 0.1822, 0.5164, 0.9661], ["O", 0.7114, 0.3356, 0.7498], ["Ga", 0.249, 0.7103, 0.7624], ["O", 0.227, 0.6962, 0.9057], ["O", 0.3687, 0.3753, 0.4271], ["O", 0.0899, 0.3837, 0.8109], ["O", 0.6239, 0.5271, 0.6964], ["O", 0.5942, 0.8782, 0.8163], ["O", 0.2426, 0.0939, 0.7829], ["O", 0.7309, 0.2069, 0.8992], ["O", 0.9862, 0.0561, 0.4632], ["O", 0.2734, 0.6787, 0.5216], ["Ga", 0.9119, 0.0492, 0.7592], ["O", 0.5124, 0.1967, 0.9539], ["Ga", 0.511, 0.927, 0.5978], ["Ga", 0.1889, 0.8365, 0.5113], ["O", 0.557, 0.7158, 0.9607], ["Ga", 0.8773, 0.2882, 0.6272], ["O", 0.3868, 0.8638, 0.9875], ["O", 0.7095, 0.3128, 0.6225], ["O", 0.2308, 0.7526, 0.699], ["O", 0.5868, 0.0072, 0.6438], ["O", 0.4222, 0.2379, 0.6134], ["Ga", 0.9812, 0.3981, 0.5294], ["Ga", 0.8783, 0.7308, 0.6417], ["O", 0.4786, 0.0303, 0.5512], ["O", 0.1951, 0.2357, 0.4537], ["O", 0.953, 0.4674, 0.7497], ["O", 0.6045, 0.945, 0.9086], ["Ga", 0.4419, 0.1022, 0.6563], ["O", 0.5287, 0.7755, 0.5803], ["O", 0.0856, 0.8863, 0.6484], ["Ga", 0.8827, 0.1493, 0.9232], ["Ga", 0.683, 0.6683, 0.9291], ["Ga", 0.6941, 0.9494, 0.6855], ["O", 0.1959, 0.7567, 0.4562], ["O", 0.0999, 0.5151, 0.6659], ["O", 0.7392, 0.6387, 0.6281]]}, "definitions": "The barrier for holes is the channel's valence edge less the insulator's, and that for electrons is the insulator's conduction edge less the channel's. By our own rule, the glass's valence edge passes over one filled level for every 20 anions, which in oxides usually puts it 0.2 to 0.7 eV under the highest, and with nitrogen can put it further. Its conduction edge passes over up to as many empty levels that are spread over fewer than ten atoms.", "notes_on_the_results": {"why_null": "Most of this design's stacks have no gap, so charge can cross their interfaces and pin the line-up. The mean barriers are left null, as are those of each stack with no gap."}, "run_times": ["r²SCAN and HSE06 on the channel's crystal in our DFT code (8 atoms): 26 s on 16 vCPUs (Intel Xeon).", "melt, quench and vibrations of the glass with PET-MAD, 6 runs (125 atoms): 2,142 to 2,286 s each on 4 vCPUs (AMD EPYC).", "r²SCAN relaxation of the glass in our DFT code, 6 runs (125 atoms): 135 to 645 s each on 16 vCPUs (AMD EPYC, Intel Xeon).", "levels of the glass in our DFT code, once with HSE06 and twice with dielectric-dependent PBE0, 6 runs (125 atoms): 434 to 827 s each on 16 vCPUs (AMD EPYC).", "melt and quench of the insulator on the channel with PET-MAD, 10 runs (239 atoms): 600 to 1,430 s each on 16 vCPUs (AMD EPYC, Intel Xeon).", "r²SCAN relaxation of the stack in our DFT code, 10 runs (239 atoms): 125 to 309 s each on 16 vCPUs (AMD EPYC, Intel Xeon)."]}